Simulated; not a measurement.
{"kind": "a ferroelectric domain wall in a random alloy", "material": "Al₀.₉₁₇Sc₀.₀₈₃N", "phase": "wurtzite (P6₃mc), whose non-polar parent has flat hexagonal layers. That phase is assumed, and needn't be the stable one, nor switch in practice", "condition": "on its own relaxed lattice", "wall": "180° wall on (21-30), an IDB* with a kink every 2½ cells, whose step moves those kinks", "method": "Plane-wave PAW DFT at 0 K, with no applied field and no zero-point energy, in the DFT code, whose builds are named with the runs below. The main method is r²SCAN+rVV10, on whose forces the structures were relaxed. The periodic cell has 216 sites and two walls, and is 28 Å long. It holds one random arrangement (number 3), with the guests spread evenly over the planes, and its lattice is the single domain's, relaxed in the host's shape. The wall's energy is the mean of four walls, from two cells in which the domains have changed places, so that the alloy's local preference for either domain cancels. One wall was then put at four places, 1.0 Å apart, which climbing elastic bands join. The learned potential PET-MAD proposed starts and steps. It relaxed 6 shaken copies of each single domain, 11 of each place of the wall and several starting paths for each band, and DFT tried the lowest. A copy of a single domain in which a row had reversed wasn't counted, though in a rich alloy one can be lower. The values in r²SCAN, PBEsol, LDA and HSE06 are single points on the main method's structures, stretched as each one's lattice of the pure host is, which tend to agree better than separate relaxations would. In a rich alloy the pure host's stretch leaves the other methods under stress. The DFT code's energies are on a shifted 2×2×1 k-mesh, at a cutoff of 540 eV (510 in HSE06). Its search for lower electronic states was on for each of those points, which were closed shells, without spin. Each step reverses only two columns, so its barrier goes by the few cations in those, and no mean is given.", "numerical_checks": "One arrangement in a small cell is only a sample. Along one series of AlScN the wall's energy strayed from a smooth trend by up to about 20%. Barriers hold only for the cell that is named, since in AlN eight lone defects' effects on one changed by 100% of their mean size, on average, in a cell of twice the area.", "series": ["The 180° wall on (21-30), an IDB* with a kink every 2½ cells, whose step moves those kinks, in AlN alloyed with Sc, in arrangement 3, changing the share of its Al that is replaced", "The 180° wall on (21-30), an IDB* with a kink every 2½ cells, whose step moves those kinks, in AlN with about 8% of its Al replaced, in arrangement 3, changing the guests"], "lab_check": "No measured barrier or binding energy was found, nor any directly measured wall energy, so those are unchecked. The main method met five of six marks on walls' structure and gap, which were set beforehand. At GaN's (10-10) wall one domain's Ga layers lie 7.5 pm along c from the other's N layers, against a measured 8 ± 1 (7% less), and the wall expands by 4.7 pm, against 0 ± 4, which is the miss (1.7% of the planes' spacing; Labat et al., doi:10.1021/acsnano.5b03857). That plane is lower than (11-20), as is seen. The gap there is unchanged within 0.4%, where luminescence suggests a fall of 0.55% (arXiv:1607.04036). That met its mark only barely, so small changes of a gap shouldn't be trusted. In GaN with 31% Sc, the steps between facing columns are 2% larger for the metals, and 15% smaller for N, than those imaged in a film that its authors modelled at that share (arXiv:2312.08645).", "wall_energy_mJ_per_m2": {"r²SCAN+rVV10": 242, "r²SCAN": 231, "PBEsol": 236, "LDA": 248, "HSE06": 232}, "agreement": "The methods agree on the sign of the wall's energy, and span 7% of the largest value.", "frame": "The wall lies in the xy plane, with the domain A above it and B below, and a step moves it upwards, so that B grows. From the non-polar parent, A's cations are shifted against its anions towards +x, and B's towards −x, and at a 90° wall both towards +z as well. A row is a line of atoms along x.", "steps": [{"band": 1, "cations_in_the_rows_that_reverse": {"Al": 4}, "barrier_upwards_and_downwards_eV": {"r²SCAN+rVV10": [0.951, 1.052], "r²SCAN": [0.957, 1.051], "PBEsol": [0.863, 0.961], "LDA": [0.893, 1.0], "HSE06": [0.941, 1.037]}}, {"band": 2, "cations_in_the_rows_that_reverse": {"Al": 4}, "barrier_upwards_and_downwards_eV": {"r²SCAN+rVV10": [1.047, 0.932], "r²SCAN": [1.046, 0.939], "PBEsol": [0.957, 0.851], "LDA": [0.993, 0.877], "HSE06": [1.033, 0.925]}}, {"band": 3, "cations_in_the_rows_that_reverse": {"Sc": 1, "Al": 3}, "barrier_upwards_and_downwards_eV": {"r²SCAN+rVV10": [0.83, 0.802], "r²SCAN": [0.839, 0.811], "PBEsol": [0.758, 0.732], "LDA": [0.783, 0.755], "HSE06": [0.823, 0.794]}}], "in_r²SCAN+rVV10": {"lattice_Å": {"a": 3.142, "c": 4.988}, "shift_between_the_domains_as_a_share_of_the_pure_host's": 0.982, "wall's_area_in_the_cell_Å2": 82.9, "pure_host's_wall_energy_mJ_per_m2": 292, "bonds_and_charges": {"about": "An ion's neighbours are the counter-ions within 1.27 times the mean of its three shortest bonds.", "in_a_single_domain": {"Sc": {"ions_by_number_of_neighbours": {"4": 9}, "shortest_mean_longest_bond_Å": [2.033, 2.055, 2.092], "least_and_most_Bader_charge": [1.88, 1.9]}, "N": {"least_and_most_Bader_charge": [-2.5, -2.18]}, "Al": {"ions_by_number_of_neighbours": {"4": 99}, "shortest_mean_longest_bond_Å": [1.854, 1.895, 1.96], "least_and_most_Bader_charge": [2.49, 2.5]}}, "within_2.9_Å_of_the_walls": {"Sc": {"ions_by_number_of_neighbours": {"4": 4}, "shortest_mean_longest_bond_Å": [2.016, 2.061, 2.143], "least_and_most_Bader_charge": [1.88, 1.9]}, "N": {"least_and_most_Bader_charge": [-2.51, -2.33]}, "Al": {"ions_by_number_of_neighbours": {"4": 44}, "shortest_mean_longest_bond_Å": [1.836, 1.89, 2.003], "least_and_most_Bader_charge": [2.49, 2.5]}}}}, "gap_on_the_k-mesh,_which_misses_Γ,_in_a_single_domain_and_with_the_walls_eV": {"r²SCAN+rVV10": [4.89, 4.52], "HSE06": [5.83, 5.46]}, "structure_in_r²SCAN+rVV10": {"about": "The atoms within 2.9 Å of the plane where the domains were joined, in Å.", "cell": [[9.975, 0.0, 0.0], [0.0, 8.312, 0.0], [-0.013, 2.949, 27.842]], "atoms": ["Al -0.399 2.377 -2.731", "Al 4.572 2.415 -2.806", "N 7.685 2.423 -2.608", "Al 2.081 4.192 -2.453", "N 0.186 4.142 -2.446", "Al 7.063 4.174 -2.382", "N 5.170 4.167 -2.408", "Al -0.423 7.732 -1.785", "N 2.740 7.530 -1.788", "Al 4.605 7.663 -1.747", "N 7.636 7.730 -1.747", "Sc 2.263 1.167 -1.431", "N 0.141 1.171 -1.408", "Al 7.045 1.180 -1.388", "N 5.042 1.180 -1.419", "Al -0.419 4.762 -0.778", "N 2.660 4.725 -0.735", "Al 4.578 4.774 -0.719", "N 7.640 4.794 -0.718", "Al 2.086 6.465 -0.415", "N 0.182 6.487 -0.544", "Al 7.087 6.530 -0.386", "N 5.181 6.521 -0.365", "Al 0.256 1.851 0.359", "N 2.162 1.836 0.482", "Al 5.199 1.807 0.390", "N 7.097 1.805 0.379", "Al 2.745 3.558 0.742", "N -0.330 3.583 0.693", "Al 7.722 3.547 0.706", "N 4.660 3.557 0.728", "Sc 0.078 7.139 1.392", "N 2.220 7.131 1.373", "Al 5.250 7.139 1.422", "N 7.240 7.148 1.418", "Al 2.755 0.596 1.724", "N -0.412 0.782 1.708", "Al 7.702 0.656 1.725", "N 4.662 0.592 1.740", "Al 0.251 4.117 2.411", "N 2.151 4.180 2.399", "Al 5.237 4.153 2.409", "N 7.123 4.143 2.395", "Al 2.752 5.923 2.723", "N -0.408 5.791 2.848", "Al 7.705 5.895 2.782", "N 4.669 5.938 2.759"]}, "run_times": ["r²SCAN+rVV10 relaxation of the unit cell, with starts or steps proposed by the learned potential PET-MAD, and its Berry phases (4 atoms): 26 s on 8 vCPUs (AMD EPYC).", "r²SCAN+rVV10 relaxations and elastic bands of a clean wall in the DFT code, with starts or steps proposed by the learned potential PET-MAD (108 atoms): 710 s on 8 vCPUs (AMD EPYC).", "r²SCAN+rVV10 single points, with a search for lower electronic states (108 atoms): 142 s on 8 vCPUs (AMD EPYC).", "r²SCAN+rVV10 relaxations of the alloy's two single domains, in the DFT code, with starts or steps proposed by the learned potential PET-MAD (216 atoms): 288 s on 16 vCPUs (Intel Xeon 6975P-C).", "r²SCAN+rVV10 relaxations of the alloy with the wall at one place, in the DFT code, with starts or steps proposed by the learned potential PET-MAD, 5 runs (216 atoms): 151 to 321 s each on 16 vCPUs (AMD EPYC, Intel Xeon).", "r²SCAN+rVV10 elastic bands of one step of the wall, in the DFT code, with starts or steps proposed by the learned potential PET-MAD, 3 runs (216 atoms): 657 to 1,611 s each on 16 vCPUs (AMD EPYC, Intel Xeon).", "r²SCAN+rVV10 single points, with a search for lower electronic states (216 atoms): 1,158 s on 16 vCPUs (AMD EPYC).", "r²SCAN relaxation of the unit cell, with starts or steps proposed by the learned potential PET-MAD, and its Berry phases (4 atoms): 22 s on 8 vCPUs (AMD EPYC).", "r²SCAN single points, with a search for lower electronic states (216 atoms): 869 s on 16 vCPUs (AMD EPYC).", "PBEsol relaxation of the unit cell, with starts or steps proposed by the learned potential PET-MAD, and its Berry phases (4 atoms): 20 s on 8 vCPUs (AMD EPYC).", "PBEsol single points, with a search for lower electronic states (216 atoms): 368 s on 16 vCPUs (AMD EPYC 9755).", "LDA relaxation of the unit cell, with starts or steps proposed by the learned potential PET-MAD, and its Berry phases (4 atoms): 17 s on 8 vCPUs (AMD EPYC).", "LDA single points, with a search for lower electronic states (216 atoms): 402 s on 16 vCPUs (Intel Xeon).", "HSE06 relaxation of the unit cell, with starts or steps proposed by the learned potential PET-MAD (4 atoms): 19 s on 8 vCPUs (AMD EPYC).", "HSE06 single points, with a search for lower electronic states (216 atoms): 5,404 s on 16 vCPUs (AMD EPYC)."]}